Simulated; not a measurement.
{"formula": "Sr2(Se2O5)(SeO3)", "space_group": "P-1", "property": "refractive index and optical absorption", "method": {"name": "r²SCAN by independent particles, moved to HSE06's gap, without excitons, local fields, phonons or spin–orbit coupling", "program": "dft", "known_error": "In our tests on 54 crystals with direct gaps over 1.2 eV, it missed the refractive index measured below the gap by 3% on average, while Abbe numbers were about a quarter too high, and absorption near the edge was often only half the measured."}, "notes": ["Local fields, which are strong in a molecule or a molecular ion, would lower the index most along its bonds, and can halve the birefringence.", "The remaining notes are on the crystal's structure and ground state.", "The gap in r²SCAN is typically 20 to 30% too narrow, by our tests."], "values": {"refractive_index_at_long_wavelengths": 1.77, "electronic_permittivity": 3.15, "refractive_index_at_589_nm": 1.8, "refractive_index_at_589_nm_by_polarisation": {"at 32° from b": 1.75, "at 25° from a": 1.78, "at 47° from c": 1.88}, "birefringence_at_long_wavelengths": 0.12, "birefringence_at_589_nm": 0.135, "abbe_number": 36, "onset_of_direct_absorption_at_1_per_μm_eV": 5.01, "onset_above_band_gap_eV": 0.07, "onset_of_direct_absorption_at_10_per_μm_eV": 5.07, "direct_absorption_at_589_nm_per_μm": 0, "efficiency_of_an_ideal_solar_cell_0.5_μm_thick_by_direct_absorption_percent": 0.0}, "structure": {"cell": {"a": 5.728, "b": 8.623, "c": 9.164, "alpha": 93.7, "beta": 96.01, "gamma": 99.6}, "sites": [["Sr", "2i", 0.198, 0.329, 0.0341], ["Sr", "2i", 0.26, 0.5448, 0.6506], ["Se", "2i", 0.2006, 0.1726, 0.4141], ["Se", "2i", 0.2916, 0.9415, 0.8188], ["Se", "2i", 0.3341, 0.6853, 0.2425], ["O", "2i", 0.0251, 0.9737, 0.694], ["O", "2i", 0.043, 0.3055, 0.4743], ["O", "2i", 0.0595, 0.5757, 0.1817], ["O", "2i", 0.2004, 0.7576, 0.8633], ["O", "2i", 0.2598, 0.0606, 0.9601], ["O", "2i", 0.3463, 0.259, 0.2833], ["O", "2i", 0.41, 0.6264, 0.4103], ["O", "2i", 0.4939, 0.417, 0.8565]], "relaxed_in": "r²SCAN", "starting_structure": "a guess, made by putting other elements into another crystal's structure, and relaxing or resizing it with learned potentials"}, "ground_state": {"method": "r²SCAN", "program": "dft", "energy_above_hull_meV_per_atom": 3, "magnetic_order": "none"}, "notes_on_the_results": {"notes": ["Every transition is moved up by 0.99 eV, which makes the least direct gap 4.98 eV, as in HSE06. The band gap in HSE06 is 4.94 eV, and without phonons nothing is absorbed between the two.", "The transition across r²SCAN's least direct gap, at Γ, is forbidden or nearly so: its Kane energy 2|p|²/m is under 0.01 eV. The first transition at that point whose mean Kane energy is 1 eV or more lies 1.32 eV higher. But absorption is strong just above that gap, so the transition across the least direct gap doesn't describe the edge.", "Some polarisation reaches 1 per μm at 5.00 eV, and at 5.37 eV all of them do, a spread of 0.37 eV. The first polarisation lies at 44° from c and the last at 47° from b, 89° apart.", "Up to 12 eV, the mean ε₂, smoothed, has 5 peaks, of which the lowest in energy and the most prominent are 1.3 at 5.4 eV, 3.0 at 7.4 eV, 4.0 at 11.4 eV and 4.0 at 11.8 eV.", "The onsets share the error of HSE06's gap. In our tests on crystals other than halides to which it gave 4 to 6 eV, HSE06 missed 14 measured band gaps by 0.4 eV on average, nearly always too narrow, and 28 edges of absorption by as much, either way."]}, "run_times": {"this_property": ["HSE06 single point with band energies (26 atoms, 12 k-points, bands at 6 k-points): 45 s on 16 vCPUs (AMD EPYC).", "r²SCAN single point with independent-particle optics, 2 runs (26 atoms, 45 k-points): 23 s (1 k-point for the optics, 69 empty bands) and 6.6 min (109 empty bands) on 16 vCPUs (AMD EPYC).", "Together these used 2.1 vCPU-hours."]}}